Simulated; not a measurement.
{"material": "A free film of β (C2/m) Ga2O3 with (100) faces, 6 layers of cations thick, in a 2×1 cell, at its crystal's own lattice, with 1 × (O replaced by 2 F) on each face of the cell", "series": ["A free film of β (C2/m) Ga2O3 with (100) faces, 6 layers of cations thick, in a 2×1 cell, at its crystal's own lattice, with both faces ended alike. What changes is the ending.", "A free film of β (C2/m) Ga2O3 with (100) faces, 6 layers of cations thick, in a 2×1 cell, at its crystal's own lattice, with n × (O replaced by 2 F) on each face of the cell. What changes is the number n."], "method": "Plane-wave PAW DFT in VASP 6.6.1, with static nuclei and a 600 eV cutoff, on a neutral periodic film of Ga24O34F4 with 14 Å of vacuum and a dipole correction. It was cut from the crystal's r²SCAN+rVV10 structure (indexed on a cell of 12.246, 3.042 and 5.813 Å at 90.0°, 103.8° and 90.0°), with a face of 6.084 × 5.813 Å at 90.0°. Energies are on a 3×3 k-mesh. Levels are on a 3×4 one with Γ, which can miss a band's edge, and so are HSE06's energies, as differences from r²SCAN+rVV10's. One-shot HSE06 is HSE06's energy and levels on r²SCAN+rVV10's orbitals, without self-consistency. There is no vibrational energy, substrate or electrode. The learned potential PET-MAD, with an electrostatic term of ours, relaxed 572 arrangements of a face on 2 cuts of the crystal, with the inside held, and then 40 whole films. It also relaxed 2 starts made from the forms that like films take at another thickness or strain, in a smaller cell or in a like compound. With steps from PET-MAD, r²SCAN+rVV10 relaxed 2 structures, and this is the lowest that keeps the phase. The others ended +0.11 eV from it. No larger cell was searched, and no other phase unless this film or a like one fell into it. Its cations were cut only as they can be in the face's smallest cell. Every atom was free, with no symmetry. The other functionals' values are single points on that structure and on its crystal's. By our own marks, a film keeps its phase if at most a twentieth of its middle layers' bonds break, as few are new, and as vectors they lie within 0.35 Å of the crystal's on average. A bond that moves by over 1.2 Å counts as broken.", "known_errors": ["We have no measured energy for this sort of ending.", "The crystals' ionisation energies in HSE06, one-shot or self-consistent, against 9 from photoemission on oxides and GaN: 7% off on average (our mark is 10%), and 3 are too large in size; the changes between them are 71% off (mark 50%), and 24 of 27 go the right way. This missed our marks.", "A search with twice the effort, from another seed, found a lower form, by over 0.02 J/m², in 3 of 34 films with an ending or moved ions that keep their phase. The largest gain was 0.09 J/m², or 8% of their mean surface energy.", "The records give the forms so found, but a film with no such start may have missed as much.", "In PBEsol, Quantum ESPRESSO's energies for each area differ from VASP's by 1.1% on average, in 82 of our bare films.", "On average over the 11 of our bare Ga2O3 films that had both, one-shot HSE06 differs from self-consistent HSE06 by 0.3% in the energy for each area, +0.09 eV (+1.2%) in the ionisation energy and +0.02 eV (+0.5%) in the gap."], "thickness_at_the_crystal's_density_nm": 1.78, "r²SCAN+rVV10_phase": "Of the 56 bonds that its middle has as cut, it has broken 0, and it has made 0 new. As vectors they lie 0.01 Å from the crystal's. The coordination there is 4.9. So it keeps its phase.", "energies": {"about": "The film's energy over that of its crystal and the gases, for the area of its two faces, so it's their mean. The cell takes up 4 HF and gives off 2 H2O, as free molecules at 0 K.", "surface_energy_J_per_m2": {"r²SCAN+rVV10": 0.634, "r²SCAN": 0.437, "PBEsol": 0.43, "LDA": 0.517, "one-shot HSE06": 0.352, "spread_as_percent_of_the_main_value": 44}, "the_compound's_usual_phase": "β (C2/m)", "the_film's_energy_over_that_phase's_crystal_and_the_gases_meV_per_cation": {"r²SCAN+rVV10": 116.6, "r²SCAN": 80.3, "PBEsol": 79.1, "LDA": 95.1, "one-shot HSE06": 64.7}, "coverage": "2.83 × (O replaced by 2 F) per nm²", "energy_of_the_change_from_the_bare_film_eV": {"for": "each (O replaced by 2 F)", "r²SCAN+rVV10": -0.562, "r²SCAN": -0.523, "PBEsol": -0.352, "LDA": -0.567, "one-shot HSE06": -0.411, "methods_agree_on_the_sign": "yes"}}, "r²SCAN+rVV10_stress": {"about": "The film's stress beyond its crystal's, as the mean of its two faces. It's positive where a face would shrink, and x is along the cell's first axis.", "surface_stress_N_per_m": {"xx": -0.3, "yy": 0.31, "xy": -0.01}}, "levels_eV": {"the_top's_vacuum_over_the_bottom's": {"r²SCAN+rVV10": 0.0, "r²SCAN": 0.0, "PBEsol": 0.0, "LDA": 0.0}, "about_the_edges": "Against the vacuum beside each face. The film's own edges are its last filled and first empty levels, wherever in the film they lie. The crystal's edges are those of the bulk, placed by the mean potential at the middle layers' cations, so they leave out surface states and confinement.", "the_film's_own_edges": {"r²SCAN+rVV10": {"top": {"ionisation_energy": 9.42, "electron_affinity": 6.5}, "bottom": {"ionisation_energy": 9.42, "electron_affinity": 6.5}, "gap": 2.92}, "one-shot HSE06": {"top": {"ionisation_energy": 10.43, "electron_affinity": 6.18}, "bottom": {"ionisation_energy": 10.43, "electron_affinity": 6.17}, "gap": 4.25}}, "the_crystal's_edges": {"r²SCAN+rVV10": {"top": {"ionisation_energy": 9.56, "electron_affinity": 6.62}, "bottom": {"ionisation_energy": 9.56, "electron_affinity": 6.62}, "gap": 2.94}, "one-shot HSE06": {"top": {"ionisation_energy": 10.41, "electron_affinity": 6.29}, "bottom": {"ionisation_energy": 10.41, "electron_affinity": 6.29}, "gap": 4.12}}, "change_in_the_crystal's_ionisation_energy_from_the_bare_film_as_the_faces'_mean": {"r²SCAN+rVV10": 2.23, "one-shot HSE06": 2.23, "methods_agree_on_the_sign": "yes"}}, "r²SCAN+rVV10_structure": {"about": "Coordinations are Hoppe's effective ones, with their weighted bond lengths. An anion's charge is Bader's, with its hydrogens'. A face's anions are those down to 1.2 Å under its outer layer of cations.", "space_group_within_0.05_A": "P2_1", "its_cut_leaves_two_like_faces": true, "the_crystal": {"coordination": 4.9, "bond_A": 1.931, "bader_charge_e": 1.95, "anions": ["8 O on 3 cations at 1.89 Å, -1.30 e", "4 O on 4 cations at 2.01 Å, -1.31 e"]}, "layers_of_cations_from_the_top": {"coordination": [4.3, 4.9, 4.9, 4.9, 4.9, 4.3], "bond_A": [1.881, 1.93, 1.93, 1.93, 1.93, 1.881], "bader_charge_e": [1.97, 1.95, 1.96, 1.96, 1.95, 1.97]}, "spacings_between_them_A": [2.977, 2.97, 2.969, 2.97, 2.977], "their_changes_from_the_crystal's_percent": [0.2, -0.2, -0.1, -0.2, 0.2], "each_face's_anions_and_any_foreign_ones_inside": {"top": ["1 F on 1 cation at 1.76 Å, -0.72 e", "1 F on 2 cations at 2.02 Å, -0.77 e", "3 O on 3 cations at 1.90 Å, -1.26 e"], "bottom": ["1 F on 1 cation at 1.76 Å, -0.72 e", "1 F on 2 cations at 2.02 Å, -0.77 e", "3 O on 3 cations at 1.90 Å, -1.26 e"]}, "cell_A": [[6.084, 0.0, 0.0], [0.0, 5.813, 0.0], [0.0, 0.0, 33.4]], "fractional_positions": {"F": "0.0378 0.5320 0.7910; 0.2741 0.7490 0.7360; 0.7742 0.2406 0.2640; 0.5385 0.4577 0.2090", "Ga": "0.9813 0.4704 0.7403; 0.5121 0.4745 0.7303; 0.7473 0.9729 0.7121; 0.2531 0.0253 0.7072; 0.2422 0.4961 0.6456; 0.7564 0.4928 0.6455; 0.9986 0.0071 0.6214; 0.5013 0.0113 0.6209; 0.7503 0.7283 0.5565; 0.2493 0.7294 0.5565; 0.9997 0.2434 0.5324; 0.4997 0.2449 0.5322; 0.9998 0.7434 0.4677; 0.4997 0.7449 0.4676; 0.7493 0.2589 0.4434; 0.2503 0.2597 0.4434; 0.0014 0.9770 0.3790; 0.4986 0.9820 0.3785; 0.2565 0.4961 0.3545; 0.7424 0.4927 0.3543; 0.7532 0.9642 0.2928; 0.2473 0.0169 0.2878; 0.0125 0.5155 0.2696; 0.4817 0.5191 0.2597", "O": "0.7422 0.2517 0.7383; 0.7336 0.6960 0.7381; 0.2585 0.2920 0.7361; 0.9971 0.9844 0.6801; 0.9993 0.4978 0.6787; 0.5046 0.9896 0.6784; 0.4992 0.4987 0.6741; 0.2470 0.2161 0.6197; 0.7528 0.2183 0.6181; 0.2473 0.7692 0.6163; 0.7522 0.7682 0.6163; 0.4994 0.9705 0.5616; 0.0001 0.9688 0.5612; 0.4994 0.5211 0.5590; 0.0002 0.5199 0.5590; 0.7498 0.2372 0.5013; 0.2496 0.2372 0.5012; 0.7496 0.7513 0.4987; 0.2498 0.7513 0.4987; 0.5002 0.4684 0.4410; 0.9994 0.4673 0.4409; 0.5002 0.0196 0.4387; 0.9993 0.0179 0.4384; 0.2523 0.2206 0.3837; 0.7473 0.2196 0.3836; 0.2529 0.7705 0.3819; 0.7470 0.7728 0.3802; 0.9994 0.4907 0.3259; 0.0048 0.9997 0.3216; 0.4994 0.4914 0.3212; 0.4971 0.0051 0.3198; 0.7587 0.6977 0.2639; 0.2337 0.2938 0.2619; 0.2425 0.7380 0.2616"}}, "run_times": ["a search of the faces with the learned potential PET-MAD, 6 runs (30 to 62 atoms): 102 to 228 s each on 16 vCPUs (AMD EPYC, Intel Xeon).", "relaxations with the learned potential PET-MAD, 4 runs (30 to 62 atoms): 25 to 37 s each on 8 vCPUs (AMD EPYC, Intel Xeon).", "a film's PBEsol single point in Quantum ESPRESSO (30 atoms): 456 s on 16 vCPUs (AMD EPYC).", "a crystal's PBEsol single point in Quantum ESPRESSO (10 atoms): 83 s on 8 vCPUs (AMD EPYC)."]}